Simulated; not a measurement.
{"formula": "In7GeIrO8", "space_group": "F-43m", "property": "phonon spectrum", "method": {"name": "harmonic phonons by finite displacements in r²SCAN", "program": "The DFT code for the forces and phonopy 4.13 for the interpolation, with our own scripts for the force constants and sums", "known_error": "In our tests of r²SCAN on insulators without moments, the highest optical frequency at Γ, without any longitudinal shift, was typically 1.3% from the measured one (91 crystals) and the entropy at 298 K 1.2% (62), with nine in ten within about 6 and 4%, but one soft polar mode was 30% too low."}, "notes": ["The force constants are from frozen waves at 3 distinct wavevectors, on a superlattice that is at least 14 Å across.", "The LO–TO splitting is from Born charges and ε∞ found by perturbation theory with r²SCAN.", "The sums over the modes are given whether or not the crystal survives to each temperature, and leave out anharmonicity and thermal expansion.", "An instability between the calculated wavevectors could be missed, as could a weak one to a uniform strain.", "The Debye temperature is that of a Debye spectrum with the same mean frequency, and can lie far from the usual one, which rests on the sound waves.", "The dispersion's lines are in the reciprocal axes of the conventional cell, and run from Γ up to the wave that doubles the primitive cell. A point with * is interpolated, which is least sure for the lowest branches, and can make a real mode imaginary. At ζ = 0 the longitudinal modes have their shift for that direction.", "The values leave out spin–orbit coupling.", "The remaining notes are on the crystal's structure and ground state.", "The gap of an oxide of Zn, Cd, In or tetravalent Sn in r²SCAN is often half the real one."], "structure": {"cell": {"a": 10.162}, "sites": [["In", "4a", 0, 0, 0], ["In", "24g", 0.5007, 0.25, 0.25], ["Ge", "4b", 0.5, 0.5, 0.5], ["Ir", "4c", 0.25, 0.25, 0.25], ["O", "16e", 0.6011, 0.6011, 0.6011], ["O", "16e", 0.8796, 0.8796, 0.8796]], "relaxed_in": "r²SCAN", "starting_structure": "a calculated one from the Materials Project"}, "values": {"has_imaginary_modes": false, "highest_frequency_cm-1": 708, "optical_frequencies_at_gamma_cm-1": [60, 60, 60, 84, 84, 84, 99, 99, 99, 123, 123, 123, 178, 178, 186, 186, 186, 196, 196, 196, 244, 244, 244, 244, 244, 244, 246, 333, 333, 364, 364, 364, 392, 392, 392, 401, 401, 401, 434, 434, 434, 437, 437, 497, 656, 656, 656, 708], "frequencies_at_zone_boundary_cm-1": {"X": [60, 60, 61, 75, 75, 83, 83, 101, 104, 107, 107, 122, 130, 130, 141, 166, 166, 170, 170, 176, 176, 178, 193, 227, 244, 244, 251, 257, 265, 265, 323, 347, 352, 352, 358, 383, 383, 409, 410, 410, 410, 415, 437, 437, 443, 489, 494, 656, 656, 685, 706], "L": [62, 62, 65, 72, 72, 86, 86, 96, 97, 97, 116, 116, 122, 124, 135, 148, 169, 169, 178, 178, 186, 207, 207, 222, 235, 235, 245, 259, 267, 267, 334, 334, 350, 350, 384, 389, 391, 391, 412, 412, 420, 420, 437, 437, 446, 474, 500, 657, 657, 672, 707]}, "dispersion_cm-1": {"(ζ, 0, 0)": {"ζ = 0": [0, 0, 0, 60, 60, 60, 84, 84, 85, 99, 99, 99, 123, 123, 127, 178, 178, 187, 187, 196, 196, 196, 210, 243, 243, 243, 244, 244, 246, 246, 333, 333, 364, 364, 391, 392, 392, 392, 401, 401, 434, 434, 434, 437, 437, 485, 497, 655, 655, 667, 708], "ζ = 1/2*": [37, 37, 60, 70, 70, 84, 84, 88, 101, 101, 106, 106, 119, 122, 122, 172, 178, 178, 178, 188, 188, 188, 211, 220, 243, 243, 250, 255, 256, 256, 329, 340, 357, 357, 380, 387, 387, 400, 406, 406, 421, 427, 436, 436, 440, 486, 496, 656, 656, 675, 708], "ζ = 1": [60, 60, 61, 75, 75, 83, 83, 101, 104, 107, 107, 122, 130, 130, 141, 166, 166, 170, 170, 176, 176, 178, 193, 227, 244, 244, 251, 257, 265, 265, 323, 347, 352, 352, 358, 383, 383, 409, 410, 410, 410, 415, 437, 437, 443, 489, 494, 656, 656, 685, 706]}, "(ζ, ζ, 0)": {"ζ = 0": [0, 0, 0, 60, 60, 60, 84, 84, 85, 99, 99, 99, 123, 123, 127, 178, 178, 187, 187, 196, 196, 196, 210, 243, 243, 243, 244, 244, 246, 246, 333, 333, 364, 364, 391, 392, 392, 392, 401, 401, 434, 434, 434, 437, 437, 485, 497, 655, 655, 667, 708], "ζ = 1/2*": [55, 63, 66, 71, 71, 86, 93, 94, 98, 102, 105, 112, 115, 124, 135, 160, 169, 175, 177, 177, 185, 197, 207, 219, 235, 244, 249, 256, 263, 267, 331, 335, 349, 352, 379, 388, 394, 396, 404, 416, 420, 426, 436, 437, 444, 478, 493, 657, 657, 674, 707], "ζ = 1": [60, 60, 61, 75, 75, 83, 83, 101, 104, 107, 107, 122, 130, 130, 141, 166, 166, 170, 170, 176, 176, 178, 193, 227, 244, 244, 251, 257, 265, 265, 323, 347, 352, 352, 358, 383, 383, 409, 410, 410, 410, 415, 437, 437, 443, 489, 494, 656, 656, 685, 706]}, "(ζ, ζ, ζ)": {"ζ = 0": [0, 0, 0, 60, 60, 60, 84, 84, 85, 99, 99, 99, 123, 123, 127, 178, 178, 187, 187, 196, 196, 196, 210, 243, 243, 243, 244, 244, 246, 246, 333, 333, 364, 364, 391, 392, 392, 392, 401, 401, 434, 434, 434, 437, 437, 485, 497, 655, 655, 667, 708], "ζ = 1/4*": [40, 40, 62, 66, 66, 70, 84, 84, 97, 103, 105, 105, 114, 114, 134, 174, 174, 178, 182, 182, 199, 201, 201, 229, 240, 240, 244, 256, 256, 257, 333, 333, 358, 358, 388, 390, 391, 391, 404, 404, 430, 430, 435, 435, 439, 481, 498, 656, 656, 669, 708], "ζ = 1/2": [62, 62, 65, 72, 72, 86, 86, 96, 97, 97, 116, 116, 122, 124, 135, 148, 169, 169, 178, 178, 186, 207, 207, 222, 235, 235, 245, 259, 267, 267, 334, 334, 350, 350, 384, 389, 391, 391, 412, 412, 420, 420, 437, 437, 446, 474, 500, 657, 657, 672, 707]}}, "density_of_states": {"bin_width_cm-1": 40, "percent_of_modes": [0, 10, 15, 6, 13, 5, 10, 0, 8, 8, 12, 3, 3, 0, 0, 0, 5, 2]}, "mean_frequency_cm-1": 277, "mean_frequency_by_element_cm-1": {"In": 144, "Ge": 285, "Ir": 166, "O": 407}, "debye_temperature_of_the_mean_frequency_K": 532, "widest_gap_cm-1": 155, "branch_groups": [{"branches": 30, "range_cm-1": [0, 272], "kinetic_energy_percent": {"In": 68, "O": 16}}, {"branches": 15, "range_cm-1": [323, 446], "kinetic_energy_percent": {"O": 92}}, {"branches": 2, "range_cm-1": [474, 500], "kinetic_energy_percent": {"O": 95}}, {"branches": 2, "range_cm-1": [655, 659], "kinetic_energy_percent": {"O": 83, "Ge": 17}}, {"branches": 1, "range_cm-1": [667, 685], "kinetic_energy_percent": {"O": 83, "Ge": 16}}, {"branches": 1, "range_cm-1": [706, 708], "kinetic_energy_percent": {"O": 100}}], "zero_point_energy_meV_per_atom": 51.5, "vibrational_free_energy_meV_per_atom": {"50 K": 51, "100 K": 48, "200 K": 35, "298 K": 13, "600 K": -94, "1000 K": -294}, "vibrational_entropy_J_per_K_mol_atoms": {"50 K": 2.5, "100 K": 7.9, "200 K": 17.8, "298 K": 25.6, "600 K": 41.4, "1000 K": 53.7}, "isochoric_heat_capacity_J_per_K_mol_atoms": {"50 K": 5.0, "100 K": 10.8, "200 K": 17.8, "298 K": 20.9, "600 K": 23.7, "1000 K": 24.5}, "isochoric_specific_heat_at_298_K_J_per_g_K": 0.297, "mean_on_site_force_constant_N_per_m": {"In": 181, "Ge": 503, "Ir": 376, "O": 175}, "rms_displacement_along_one_axis_at_298_K_Å": {"In": 0.081, "Ge": 0.066, "Ir": 0.059, "O": 0.082}, "rms_displacement_along_one_axis_at_0_K_Å": {"In": 0.036, "Ge": 0.035, "Ir": 0.026, "O": 0.056}}, "ground_state": {"method": "r²SCAN", "program": "dft", "energy_above_hull_meV_per_atom": 0, "magnetic_order": "none"}, "notes_on_the_results": {"notes": ["The optical frequencies at Γ are without the shift of the longitudinal modes, which takes none above the highest.", "The zone's boundary is listed only where a wave doubles the cell. The softest mode there has 76% of its kinetic energy on In and 18% on Ir, and moves the atoms mostly across the wavevector. In moves furthest."]}, "run_times": {"this_property": ["r²SCAN single point (17 atoms, 6×6×6 k-mesh): 24 s on 4 vCPUs (AMD EPYC).", "r²SCAN single point, 29 runs: from 25 s (17 atoms, 6×6×6 k-mesh) to 1.8 min (34 atoms, 108 k-points) on 16 vCPUs (AMD EPYC), summing to 27 min.", "r²SCAN DFPT permittivity and Born charges with their ground state (17 atoms, 5×5×5 k-mesh, further k-points of its own for the field's response): 1.9 min on 16 vCPUs (AMD EPYC).", "phonopy, phonon spectrum and thermal properties from given force constants (17 atoms): 4 s on 4 vCPUs (AMD EPYC).", "phonopy, phonon density of states from given force constants (17 atoms): 2 s on 4 vCPUs (AMD EPYC).", "phonopy, phonon dispersion from given force constants (17 atoms): 2 s on 4 vCPUs (AMD EPYC).", "Together these used 7.7 vCPU-hours."]}}